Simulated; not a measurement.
{"formula": "Rb2Pu2HfSe6", "space_group": "C2/m", "property": "Bader charges", "method": {"name": "r²SCAN+rVV10, with Bader's analysis of the density", "program": "our DFT code", "known_error": "In our tests on over 100 crystals, our DFT code's and VASP's mean charges of an element differed by 0.01 e in the median, and by about 0.3 e at most, in perchlorates, where our DFT code's match a calculation with all the electrons."}, "notes": ["A Bader charge is not an oxidation state: in a salt it's usually smaller, and in an alloy it also counts how the atoms share the space.", "Our own script averages the atoms' charges, and gives any maximum of the density on a bond between two like atoms of a non-metal or metalloid to those atoms.", "The values leave out spin–orbit coupling.", "The remaining notes are on the crystal's structure and ground state.", "A partly filled 5f shell has several states in r²SCAN, and a calculation can end in one that is up to 0.1 eV per atom above the lowest, with another gap and another ranking of the magnetic orders.", "r²SCAN puts the filled 5f levels of plutonium too high and the empty ones too low, so the real gap may be much wider than r²SCAN's.", "r²SCAN+rVV10 can choose the wrong magnetic order, or give one to a crystal that really has none."], "caution": "The crystal's structure or ground state is in some doubt; see the notes after the results.", "values": {"mean_charges_e": {"Rb": 0.81, "Pu": 1.73, "Hf": 2.13, "Se": -1.2}, "mean_basin_volumes_Å3": {"Rb": 29.2, "Pu": 21.6, "Hf": 13.5, "Se": 37.4}}, "structure": {"cell": {"a": 7.228, "b": 12.284, "c": 8.369, "beta": 107.25}, "sites": [["Rb", "4g", 0, 0.1726, 0], ["Pu", "4h", 0, 0.3332, 0.5], ["Hf", "2c", 0, 0, 0.5], ["Se", "4i", 0.2419, 0, 0.3087], ["Se", "8j", 0.223, 0.1546, 0.6933]], "relaxed_in": "r²SCAN+rVV10", "starting_structure": "a calculated one from the Alexandria database"}, "ground_state": {"method": "r²SCAN+rVV10", "program": "our DFT code", "energy_above_hull_meV_per_atom": 9, "magnetic_order": "ferromagnetic", "kind_of_order_is_decided_in_this_method": false}, "notes_on_the_results": {"notes": ["The basins leave out 4% of the cell, where the density is under 0.001 electrons per bohr³.", "The remaining notes are on the crystal's structure and ground state.", "The ground state's moments on plutonium are the spins alone, without the orbital moments that spin–orbit coupling brings. The real moments on plutonium, and their order, may be quite different, or they may vanish.", "The magnetic order is undecided, since the lowest states are too close to rank with confidence."]}, "run_times": {"this_property": ["Our DFT code, r²SCAN+rVV10 single point with Bader charges (11 atoms, 144 k-points, spin-polarised): 1.8 min on 16 vCPUs (Intel Xeon)."]}}